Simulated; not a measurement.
{"material": "amorphous Al₄₆B₃₀Si₂₄ oxynitride with 36% N", "family": "silicate glasses and oxynitrides", "design": {"base": "Al", "second": "Si", "second_percent": 24, "third": "B", "third_percent": 30, "fourth": null, "fourth_percent": 0, "nitrogen": 36}, "nominal_atomic_percent": {"Al": 19.39, "B": 12.64, "N": 20.83, "O": 37.03, "Si": 10.11}, "method": "One cell of this glass, which learned potentials quenched from the melt and DFT then relaxed. One cell's values scatter about the glass's. Springs kept the hot anions from pairing. So fast a quench leaves more disorder than a real glass has, and the composition may really crystallise or unmix. VASP then calculated the cells in r²SCAN+rVV10 at one k-point, without spin. A cell counts as relaxed if no force is over 0.15 eV/Å. A learned potential proposes how the ions follow a strain or a field, and directions in which it slides are pinned. That can leave one cell's modulus a fifth too high. The moduli are Voigt's averages, an upper bound. Neighbours are counted within 1.32 times the cation's usual distance to its three nearest anions, and their means are over the cations. The mean bond length averages each kind of bond's median. The formation energy is from the elements' crystals and molecules, whose runs had their own cutoff and k-meshes, with no correction. The electrons' responses are plain r²SCAN's. The spectrum is of independent electrons on a finer mesh, with the empty bands raised by HSE06's shift. Tauc's line is fitted where α is 30,000 to 200,000 per cm, and no gap is given where it ends well below the cells' lowest transitions. The index is at 633 nm, from ε∞ in a finite field, with that spectrum's dispersion.", "check_against_measurements": {"summary": "Against measurements on dense films and bulk glasses of oxides and oxynitrides, this method's mean error, and its root-mean-square error in a change, were: density 1% low and 5% (45 cases); Young's modulus 18% low and 21% (29 cases); index 1% high and 3% (34 cases); dielectric constant κ 3% low and 37% (76 cases); Tauc gap 13% low and 23% (31 cases, and 1 with no value). Over amorphous materials of all sorts, they were 1% high and 2% for 50 bond lengths, and 1% high and 13% for 53 coordination numbers. No formation energy or thermal conductivity was compared.", "properties": {"density": {"bar": "met", "least_change_taken_as_resolved": "12%"}, "Young's modulus": {"bar": "missed, with an error in a change of 21% (23% among films), against a bar of 11% and 64% for predicting no change", "least_change_taken_as_resolved": "26%"}, "refractive index": {"bar": "missed, with an error in a change of 4.1% among films, against a bar of 3.5% and 19% for predicting no change", "least_change_taken_as_resolved": "7%"}, "dielectric constant κ": {"bar": "missed, with an error in a change of 37% (45% among films), against a bar of 15% and 90% for predicting no change", "least_change_taken_as_resolved": "57%"}, "Tauc gap": {"bar": "missed, with an error in a change of 23%, against a bar of 9% and 39% for predicting no change", "least_change_taken_as_resolved": "26%"}, "mean bond length": {"bar": "missed, with an error in a change of 2.7% among films, against a bar of 2% and 22% for predicting no change", "least_change_taken_as_resolved": "4%"}, "mean coordination number": {"bar": "missed, with an error in a change of 13% (15% among films), against a bar of 10% and 69% for predicting no change", "least_change_taken_as_resolved": "17%"}}}, "caution": "Some of these results are doubtful; see the notes after them.", "atoms_in_the_cell": {"Al": 19, "B": 12, "N": 21, "O": 37, "Si": 11}, "density_g_per_cm3": 2.604, "youngs_modulus_gpa": 105.814, "mean_coordination": 3.881, "mean_bond_length_angstrom": 1.7, "formation_energy_ev_per_atom": -2.209, "static_dielectric_constant": 6.601, "refractive_index": 1.717, "tauc_gap_ev": 5.607, "bulk_modulus_gpa": 88.841, "shear_modulus_gpa": 40.651, "electronic_dielectric_constant": 2.889, "hse06_gap_between_levels_at_gamma_ev": 4.675, "failures": [], "structure_from_the_learned_potential": {"cubic_cell_side_angstrom": 10.552, "positions_angstrom": {"Al": [[5.582, 2.29, 7.596], [5.253, 7.952, 9.768], [3.615, 4.473, 1.45], [7.296, 0.999, 9.909], [0.822, 5.741, 4.632], [4.722, 2.33, 4.541], [9.163, 8.921, 5.354], [5.519, 9.972, 8.017], [9.229, 9.584, 8.658], [8.092, 8.299, 0.147], [1.314, 0.352, 4.421], [6.697, 10.471, 4.826], [3.212, 5.373, 9.087], [2.984, 1.513, 1.855], [7.737, 6.019, 4.934], [0.742, 3.888, 2.633], [1.34, 2.926, 0.12], [6.082, 1.797, 2.25], [3.1, 10.529, 9.376]], "B": [[10.227, 7.557, 0.131], [3.461, 2.608, 9.757], [3.442, 4.782, 4.624], [1.351, 6.211, 1.368], [3.057, 8.886, 6.985], [3.631, 0.606, 6.354], [5.164, 8.493, 3.45], [10.226, 2.879, 4.706], [7.66, 2.448, 3.806], [0.915, 8.366, 5.634], [5.108, 0.004, 0.532], [9.198, 1.154, 4.971]], "N": [[0.407, 3.998, 4.412], [10.424, 3.092, 1.293], [8.475, 10.538, 4.996], [0.451, 5.76, 2.404], [8.456, 2.386, 10.066], [2.626, 5.797, 5.227], [3.073, 3.934, 10.204], [0.965, 6.972, 0.175], [2.743, 1.507, 10.46], [0.005, 1.504, 4.812], [8.324, 5.005, 0.97], [2.02, 0.231, 2.772], [5.504, 4.999, 1.392], [4.8, 9.762, 9.9], [8.628, 2.666, 4.871], [6.603, 3.674, 7.021], [6.106, 0.971, 0.686], [4.382, 5.309, 7.641], [3.656, 10.191, 7.459], [6.447, 1.701, 4.103], [9.303, 7.585, 1.237]], "O": [[1.76, 8.839, 6.571], [4.28, 2.301, 8.729], [8.707, 5.042, 6.012], [6.5, 0.913, 8.274], [2.755, 0.719, 5.375], [8.623, 8.777, 7.195], [7.775, 2.675, 2.383], [3.794, 7.77, 6.895], [9.156, 2.793, 7.422], [4.24, 10.472, 1.646], [9.886, 0.58, 8.518], [6.192, 9.505, 6.317], [2.003, 9.171, 9.451], [0.535, 2.867, 9.141], [6.404, 5.111, 4.19], [5.534, 7.253, 3.025], [3.81, 8.776, 3.651], [4.423, 2.252, 2.731], [6.711, 6.447, 6.824], [6.062, 9.483, 3.56], [2.015, 6.04, 7.968], [2.736, 8.471, 1.313], [4.781, 1.425, 6.186], [7.766, 7.807, 5.241], [9.651, 8.119, 9.541], [6.267, 8.321, 8.336], [2.642, 5.895, 1.389], [8.71, 6.188, 3.52], [2.302, 3.23, 2.007], [3.703, 7.066, 9.844], [3.966, 5.014, 3.32], [6.631, 7.262, 0.211], [0.237, 7.198, 5.498], [6.494, 5.203, 9.3], [3.803, 3.621, 5.18], [0.35, 9.363, 4.846], [7.946, 9.867, 9.932]], "Si": [[8.823, 3.301, 0.927], [3.081, 9.554, 2.421], [5.473, 5.636, 2.999], [9.692, 2.177, 8.822], [8.211, 3.586, 6.414], [7.065, 8.105, 6.81], [6.754, 5.488, 0.341], [6.038, 5.17, 7.682], [2.342, 7.927, 10.402], [3.148, 6.189, 6.806], [9.297, 6.107, 2.069]]}}, "structure_relaxed_by_dft": {"cubic_cell_side_angstrom": 10.542, "positions_angstrom": {"Al": [[5.578, 2.28, 7.582], [5.255, 7.942, 9.761], [3.618, 4.465, 1.452], [7.293, 1.0, 9.892], [0.793, 5.756, 4.612], [4.721, 2.336, 4.539], [9.162, 8.896, 5.339], [5.52, 9.958, 8.003], [9.226, 9.571, 8.643], [8.094, 8.299, 0.145], [1.316, 0.354, 4.404], [6.692, 10.469, 4.816], [3.205, 5.371, 9.069], [2.989, 1.506, 1.854], [7.713, 6.007, 4.947], [0.746, 3.894, 2.641], [1.355, 2.929, 0.147], [6.084, 1.807, 2.245], [3.102, 10.52, 9.359]], "B": [[10.225, 7.555, 0.141], [3.466, 2.603, 9.745], [3.416, 4.775, 4.621], [1.358, 6.213, 1.386], [3.041, 8.873, 6.989], [3.627, 0.596, 6.344], [5.152, 8.481, 3.458], [10.231, 2.88, 4.704], [7.654, 2.472, 3.806], [0.904, 8.36, 5.642], [5.106, 0.007, 0.534], [9.201, 1.147, 4.963]], "N": [[0.412, 4.005, 4.417], [10.416, 3.094, 1.308], [8.474, 10.528, 4.986], [0.452, 5.777, 2.432], [8.46, 2.386, 10.057], [2.604, 5.801, 5.21], [3.095, 3.935, 10.193], [0.968, 6.966, 0.189], [2.759, 1.502, 10.456], [0.014, 1.509, 4.798], [8.33, 5.013, 0.952], [2.002, 0.226, 2.747], [5.511, 4.992, 1.395], [4.803, 9.752, 9.887], [8.615, 2.681, 4.876], [6.603, 3.668, 7.018], [6.096, 0.985, 0.677], [4.364, 5.297, 7.62], [3.647, 10.174, 7.452], [6.449, 1.713, 4.094], [9.302, 7.59, 1.248]], "O": [[1.731, 8.802, 6.607], [4.262, 2.283, 8.694], [8.706, 5.05, 6.02], [6.502, 0.906, 8.26], [2.751, 0.694, 5.362], [8.618, 8.762, 7.183], [7.774, 2.682, 2.367], [3.792, 7.763, 6.864], [9.175, 2.805, 7.419], [4.24, 10.462, 1.653], [9.882, 0.58, 8.504], [6.183, 9.498, 6.305], [2.001, 9.165, 9.44], [0.558, 2.857, 9.156], [6.376, 5.082, 4.218], [5.528, 7.234, 3.042], [3.792, 8.76, 3.651], [4.419, 2.253, 2.728], [6.692, 6.435, 6.793], [6.046, 9.478, 3.561], [2.007, 6.052, 7.963], [2.763, 8.452, 1.302], [4.782, 1.414, 6.172], [7.752, 7.799, 5.225], [9.642, 8.113, 9.537], [6.257, 8.302, 8.322], [2.645, 5.885, 1.395], [8.668, 6.149, 3.515], [2.294, 3.225, 1.989], [3.708, 7.055, 9.828], [3.959, 4.993, 3.313], [6.631, 7.262, 0.217], [0.184, 7.208, 5.485], [6.475, 5.21, 9.288], [3.773, 3.612, 5.181], [0.368, 9.364, 4.839], [7.941, 9.862, 9.922]], "Si": [[8.817, 3.299, 0.93], [3.074, 9.542, 2.414], [5.468, 5.616, 3.006], [9.7, 2.179, 8.819], [8.215, 3.589, 6.417], [7.054, 8.094, 6.792], [6.756, 5.489, 0.339], [6.021, 5.161, 7.666], [2.341, 7.914, 10.385], [3.135, 6.184, 6.789], [9.285, 6.108, 2.074]]}}, "notes_on_the_results": {"known_limit": "Over the 6 cells of amorphous Al₄₆B₃₀Si₂₄ oxynitride with 36% N, 8 of the 76 B atoms have only two neighbours. The learned potential's fast quench often leaves such atoms, so boron's coordination here, and the properties that depend on it, needn't be a real glass's."}, "run_times": ["melt and quench on the learned potential PET-MAD-S 1.6 (with VASP's single points, to correct its pressure), 6 runs (97 to 102 atoms): 7,514 to 8,018 s each on 4 vCPUs (AMD EPYC).", "r²SCAN+rVV10 relaxation in VASP, 6 runs (97 to 102 atoms): 140 to 540 s each on 16 vCPUs (AMD EPYC).", "r²SCAN response to a field in VASP, 4 runs (100 to 102 atoms): 583 to 1,070 s each on 16 vCPUs (AMD EPYC, Intel Xeon).", "r²SCAN+rVV10 force constants in VASP, 4 runs (100 to 102 atoms): 347 to 614 s each on 16 vCPUs (AMD EPYC, Intel Xeon).", "r²SCAN+rVV10 elastic constants in VASP, 6 runs (97 to 102 atoms): 541 to 1,035 s each on 16 vCPUs (AMD EPYC, Intel Xeon).", "HSE06 levels in VASP, 4 runs (100 to 102 atoms): 114 to 140 s each on 16 vCPUs (AMD EPYC).", "r²SCAN optical spectrum in VASP, 4 runs (100 to 102 atoms): 359 to 629 s each on 16 vCPUs (AMD EPYC)."]}